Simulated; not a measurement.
{"formula": "BaIr2O6", "space_group": "R3", "property": "electronic permittivity and Born charges", "method": {"name": "HSE06 perturbation theory, with the ions held, on the structure from r²SCAN, in its magnetic order", "program": "dft", "known_error": "In our tests of HSE06 on 15 magnetic insulators, beside four in which it gave no value or didn't finish, the electronic permittivity was typically 6% from the measured one, and no crystal's mean error was much over 10%, except in two compounds of Eu, whose values were 20 and 51% too high, but no tested crystal had a moment on a 4d or 5d metal."}, "notes": ["HSE06, or a U, can also open a gap in a crystal that is really a metal, and an insulator's response then doesn't apply to it.", "The indices and the reflectance, at normal incidence, hold well below the gap and above the vibrations, and the polarisability is by Clausius and Mossotti's relation. A single permittivity is a mean over directions, and the single index and the reflectance follow from the mean electronic permittivity. The principal indices are listed lowest first, and the birefringence is their spread.", "Tensors have x along a and y in the plane of a and b, and a Born tensor is that of the atom at its site's listed position, with a row for each direction of the field. An element's sites are numbered in the structure's order.", "The structure's stability wasn't tested in HSE06.", "The remaining notes are on the crystal's structure and ground state.", "Without a U, r²SCAN can turn an insulating oxide or halide with moments into a metal.", "The magnetic orders were compared without spin–orbit coupling, which is strong on Ir, and can change which is lowest.", "r²SCAN can give a metal moments that are too large, or that the real one lacks, and can choose the wrong order."], "caution": "Some of these results are doubtful; see the notes after them.", "values": {"electronic_permittivity": 12.0, "refractive_index": 3.47, "principal_refractive_indices": [3.157, 3.611, 3.611], "birefringence": 0.454, "reflectance_below_the_gap": 0.305, "electronic_polarisability_Å3_per_formula_unit": 26.1, "electronic_permittivity_tensor": [[13.0, 0, 0], [0, 13.0, 0], [0, 0, 9.97]], "born_charges_e": [{"site": "Ba", "mean": 2.93, "tensor": [[2.14, -1.11, -0.49], [-0.78, 3.1, -0.45], [-0.77, -0.17, 3.55]]}, {"site": "Ir1", "mean": 5.8, "tensor": [[4.84, -1.5, 2.4], [-4.17, 5.12, 2.04], [0.73, 1.42, 7.45]]}, {"site": "Ir2", "mean": 5.88, "tensor": [[6.05, -0.12, -0.26], [-0.8, 6.12, -4.21], [0.76, -2.37, 5.46]]}, {"site": "O1", "mean": -2.41, "tensor": [[-2.09, 0.78, 1.42], [0.51, -1.92, -1.36], [0.66, -1.0, -3.21]]}, {"site": "O2", "mean": -2.87, "tensor": [[-1.59, 1.45, 1.01], [0.92, -4.36, -2.52], [0.14, -1.56, -2.66]]}, {"site": "O3", "mean": -3.24, "tensor": [[-5.86, -1.29, 2.22], [-0.51, -0.99, 0.29], [0.57, 0.44, -2.85]]}, {"site": "O4", "mean": -2.08, "tensor": [[-0.7, -0.37, -0.64], [0.74, -2.26, -1.95], [0.44, -2.1, -3.27]]}, {"site": "O5", "mean": -1.54, "tensor": [[-0.87, 0.14, -0.46], [1.69, -1.6, -2.07], [0.17, -0.62, -2.16]]}, {"site": "O6", "mean": -2.47, "tensor": [[-3.74, -1.27, 1.56], [-0.89, -1.38, -0.07], [1.25, 0.93, -2.3]]}]}, "structure": {"cell": {"a": 13.362, "c": 8.107}, "sites": [["Ba", "9b", 0.089, 0.5469, 0], ["Ir", "9b", 0.0569, 0.6059, 0.5564], ["Ir", "9b", 0.1168, 0.389, 0.6781], ["O", "9b", 0.0018, 0.6401, 0.7638], ["O", "9b", 0.0065, 0.3491, 0.1586], ["O", "9b", 0.0783, 0.2079, 0.0207], ["O", "9b", 0.0876, 0.5448, 0.3555], ["O", "9b", 0.1973, 0.7504, 0.5379], ["O", "9b", 0.2116, 0.7871, 0.8811]], "relaxed_in": "r²SCAN", "starting_structure": "a calculated one from the Materials Project"}, "ground_state": {"method": "r²SCAN", "program": "dft", "energy_above_hull_meV_per_atom": 44, "magnetic_order": "antiferromagnetic"}, "notes_on_the_results": {"notes": ["The crystal has no gap in r²SCAN, and a separate run found one of 0.88 eV in HSE06. That gap is without spin–orbit coupling, which could narrow or close it.", "Where the gap without exact exchange is narrow or closed, as it is here, HSE06's electronic permittivity can be far off.", "The remaining notes are on the crystal's structure and ground state.", "Another structure of this formula, one from OQMD in space group P-31m, lies 23 meV per atom below the crystal.", "By the formula's charges, its Ir has four 5d electrons, and in an octahedron spin–orbit coupling usually leaves such an ion with no moment (J = 0). So the real crystal may well have no moments on Ir, and no order of them. In our tests K₂OsBr₆ and Ba₂YIrO₆ kept their moments even with the coupling, though both are really non-magnetic (Warzanowski et al., doi:10.1103/PhysRevB.108.125120, 2023; and Hammerath et al., arXiv:1707.06027, 2017).", "Spin–orbit coupling takes the ground state's largest spin moment from 0.44 to 0.28 μB."]}, "run_times": {"this_property": ["HSE06 single point (54 atoms, 3×3×3 k-mesh, spin-polarised): 7.5 min on 16 vCPUs (AMD EPYC).", "HSE06 DFPT permittivity and Born charges with their ground state (54 atoms, 3×3×3 k-mesh, further k-points of its own for the field's response, spin-polarised): 51 min on 32 vCPUs (AMD EPYC).", "Together these used 29 vCPU-hours."]}}